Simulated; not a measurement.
{"material": "amorphous Al₅₆Hf₃₃Si₁₁ oxynitride with 50% N", "nominal_atomic_percent": {"Al": 23.57, "Hf": 13.89, "N": 28.96, "O": 28.96, "Si": 4.63}, "how_its_cells_were_made": "The learned potential PET-MAD-S 1.6 cooled 6 melts of about 100 atoms (starting temperature 4000 to 4400 K) at 88 to 97 K/ps, with its pressure corrected to DFT's, to 45% of their starting temperature, and then to 300 K in a few ps. VASP, in r²SCAN+rVV10 without spin, then relaxed each glass's atoms and volume at 0 K. Springs kept the hot anions from pairing. So fast a quench leaves more disorder than a real glass has, and the composition may really crystallise or unmix.", "cell": "Number 6 of 6. One cell's values scatter about the glass's.", "atoms_in_the_cell": {"Al": 24, "Hf": 14, "N": 30, "O": 29, "Si": 5}, "structure": {"method": "A learned potential's quench, last relaxed in r²SCAN+rVV10 by our DFT code.", "cubic_cell_side_angstrom": 10.677, "positions_angstrom": {"Al": [[2.49, 2.67, 2.69], [6.44, 5.7, 7.26], [9.24, 8.13, 5.58], [1.64, 0.8, 8.54], [4.46, 9.68, 9.67], [7.32, 0.05, 10.41], [7.98, 8.01, 2.57], [1.96, 3.18, 10.21], [8.82, 2.75, 3.13], [1.32, 9.57, 5.09], [9.33, 8.44, 0.03], [6.05, 6.78, 9.71], [0.75, 7.69, 2.27], [10.22, 1.73, 0.46], [1.65, 5.38, 1.55], [3.72, 6.45, 3.64], [10.28, 9.13, 7.7], [9.09, 6.66, 8.82], [8.32, 3.05, 6.36], [3.83, 6.83, 8.44], [6.24, 8.28, 4.9], [5.13, 9.11, 2.27], [6.19, 1.56, 8.1], [9.24, 1.25, 8.26]], "Hf": [[9.3, 5.38, 1.25], [9.95, 10.18, 3.06], [0.32, 5.16, 4.51], [6.76, 9.11, 7.94], [4.49, 0.35, 5.24], [7.89, 5.42, 4.68], [6.07, 5.17, 1.98], [2.11, 10.47, 0.72], [5.19, 3.61, 5.13], [5.57, 1.76, 2.64], [0.63, 2.25, 5.68], [4.89, 3.96, 9.88], [7.58, 0.25, 5.27], [7.48, 2.79, 0.36]], "N": [[8.08, 8.92, 4.25], [2.1, 1.64, 6.98], [8.77, 1.29, 10.06], [0.18, 5.89, 2.61], [2.71, 6.86, 2.04], [6.42, 2.9, 9.27], [10.5, 7.95, 9.11], [9.5, 3.18, 1.39], [7.85, 6.12, 2.67], [9.91, 2.69, 7.31], [1.0, 4.43, 6.5], [5.93, 9.76, 5.99], [3.68, 4.02, 6.42], [5.12, 5.14, 3.79], [3.95, 9.13, 0.8], [5.07, 8.17, 8.81], [5.12, 6.43, 0.62], [5.17, 5.54, 8.58], [6.24, 1.67, 4.65], [6.92, 4.24, 6.26], [9.5, 6.39, 5.23], [3.38, 2.89, 9.09], [2.75, 7.06, 9.89], [7.77, 1.29, 7.06], [9.58, 8.52, 1.83], [9.22, 3.63, 4.7], [2.3, 5.85, 4.64], [8.6, 9.06, 7.03], [2.29, 3.76, 1.22], [5.95, 0.02, 9.12]], "O": [[2.94, 9.9, 5.4], [4.97, 10.55, 3.26], [7.15, 3.21, 2.65], [6.58, 6.84, 5.84], [8.7, 6.78, 10.56], [4.76, 1.73, 6.95], [1.23, 3.03, 3.92], [7.41, 4.78, 0.35], [9.49, 5.2, 8.09], [0.24, 0.35, 4.87], [7.37, 6.89, 8.39], [3.93, 2.43, 3.79], [0.71, 3.91, 9.28], [0.98, 8.99, 3.45], [0.16, 0.43, 1.55], [8.05, 9.25, 9.84], [0.02, 0.1, 8.19], [6.68, 0.96, 1.11], [2.78, 6.56, 7.14], [1.13, 8.58, 0.61], [4.94, 7.92, 3.68], [8.69, 1.0, 3.5], [0.53, 6.05, 0.18], [2.88, 1.1, 1.87], [2.8, 10.41, 9.4], [0.31, 8.63, 6.15], [6.72, 8.82, 1.68], [5.29, 3.33, 1.15], [1.15, 1.5, 10.2]], "Si": [[3.64, 7.36, 0.67], [1.12, 7.37, 10.08], [0.01, 4.14, 7.86], [3.4, 2.66, 7.41], [2.5, 5.27, 6.22]]}}, "density": {"method": "The volume that VASP's r²SCAN+rVV10 gave after the learned potential's quench.", "known_error": "It was 4% from the measured density (root mean square) in 45 oxide glasses and dense films.", "g_per_cm3": 5.69}, "thermal_conductivity": {"method": "Calculated by the harmonic theory of Allen and Feldman, in r²SCAN+rVV10 without spin, by our plane-wave PAW DFT code. That relaxed the cell's atoms again at its volume, to 0.003 eV/Å, and found its force constants by perturbation theory, at 500 eV and Γ. They were interpolated to 4×4×4 wavevectors, with the long-ranged forces of the Born charges. A mode's diffusivity sums its couplings to the others by the heat flux, and we gave that sum's delta function a Gaussian's standard deviation of 1.4 meV, which is four spacings of the lower half of the modes. The modes have Bose–Einstein statistics, and the structure is frozen at every temperature. Anharmonicity, the long free paths of sound waves, any electrons' heat and a film's interfaces are left out.", "known_error": "It usually reads low, and it failed its check on films. For about 55 bulk oxide glasses at room temperature, it gave a median 0.8 of the measured value, and 0.65 to 1.1 for eight in ten. About a quarter of those were measured as diffusivities, which we multiplied by our own heat capacities. For 19 oxide and nitride films the median was 0.8 too, but that range was 0.5 to 1.6, and it predicted the changes between one laboratory's films no better than assuming none. In–Zn and In–Ga–Zn oxides read 0.45 to 0.75, and no oxide of Hf or Zr could be checked. Other temperatures are nearly unchecked, and the cold values can be much lower still, as Si₃N₄'s was at 100 K.", "at_300_k_w_per_m_k": 0.884, "along_x_y_and_z_at_300_k_w_per_m_k": [0.886, 0.835, 0.93], "by_temperature_w_per_m_k": {"100 K": 0.363, "150 K": 0.545, "200 K": 0.69, "250 K": 0.801, "300 K": 0.884, "400 K": 0.993, "500 K": 1.06, "600 K": 1.1}}, "dielectric_response": {"method": "Perturbation theory in r²SCAN+rVV10 by our DFT code, on a shifted 2×2×2 mesh, with the ions' part from the harmonic modes at Γ. One soft mode can dominate that part in a cell.", "known_error": "These weren't themselves checked against measurements. In 356 oxide cells both constants were a median 2% above those of a method in VASP, whose static constant erred by about 25% against measured oxides. That one was 1.6 to 1.8 times too high for five of nine films with much La or Zr, and only 0.4 to 0.6 of the four highest measured constants, those of Nb₂O₅, SrTa₂O₆, LaLuO₃ and a bismuth borate.", "electronic_dielectric_constant": 4.29, "static_dielectric_constant": 14.0, "mean_born_charges_e": {"Al": 2.8, "Hf": 4.35, "N": -2.65, "O": -2.24, "Si": 3.28}}, "run_times": ["r²SCAN+rVV10 relaxation, perturbation theory with a field and Allen–Feldman sums in our DFT code (102 atoms): 540 s on 16 vCPUs (AMD EPYC)."]}